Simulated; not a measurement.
{"material": "amorphous SiO₂/largely crystalline HfO₂ with an oxide layer of 50% Ge and 50% Tl", "family": "dipole layers between amorphous silica and largely crystalline hafnia", "design": {"dopant": "Tl", "codopant": "Ge", "share": 50}, "added_cations_1e14_per_cm2": {"Ge": 3.63, "Tl": 3.63}, "method": "Learned potentials made this structure. NEP89 quenched the two films, and PET-MAD relaxed them, and then, with every mass set to 25 u, melted the middle of the stack at 5000 K, held it at 3200 K for 4.5 ps, cooled it to 1400 K in 9 ps and then to 100 K, and relaxed it. r²SCAN at 500 eV (PAW, Γ point, dipole correction) then relaxed it for up to 12 steps, towards 0.12 eV/Å. Atoms tagged 0 stayed where the potentials put them, and those tagged 2 moved as one body. The undoped stacks' and crystalline oxides' values were calculated beforehand in the DFT code, with the same PAW files. A threshold shift is the vacuum step of a blank, which is the same stack with a layer of HfO₂, less this stack's.", "check_against_measurements": "This method missed its check: for six elements, differences between mean shifts were 0.32 V off, where 0.25 was allowed and predicting no change gives 0.44. That supports a large change's direction, and not its size. The other quantities are unchecked. No measured shift was compared for Ge. No measured shift was compared for Tl.", "limits": "There is no silicon channel, gate metal or fixed charge, and the layer was put at the interface by hand. The potentials have no explicit long-range electrostatics. PET-MAD's energies favour large dipoles more than r²SCAN's do, so it probably exaggerates differences between layers. The slab's free faces can set its gap. The melt's height is fixed by an assumed volume for each oxide, which the added thickness mostly repeats.", "note": "This is one small glass. Its step scatters from glass to glass by 0.6 to 1.2 V, depending on the layer, so only the mean of many is a prediction. A state's shares are as the DFT code divides it among the atoms, and another division would give other shares.", "zero_of_the_shifts": "The blank only adds HfO₂ to HfO₂, which should shift nothing, yet its vacuum step lies 0.26 ± 0.05 V from that of the stack with no layer, for an unknown cause. So the zero of these shifts is unsure by about that much, and those from the blank were mostly more negative than the measured ones.", "threshold_shift_of_all_cells_V": {"mean": -0.809, "standard_error": 0.084, "cells": 128, "mean_from_the_stack_with_no_layer": -0.544}, "r2SCAN": {"vacuum_step_hafnia_less_silica_eV": -1.343, "slab_gap_eV": 3.754, "highest_filled_state_shares": {"O": 0.92, "Si": 0.03, "Hf": 0.0, "Ge": 0.02, "Tl": 0.03}, "lowest_empty_state_shares": {"O": 0.34, "Si": 0.02, "Hf": 0.06, "Ge": 0.03, "Tl": 0.55}, "threshold_shift_V": 0.427, "largest_force_left_eV_per_angstrom": 0.078, "dopants": {"Ge": {"effective_coordination_number": 4.12, "oxygen_bond_angstrom": 1.77, "share_of_its_oxygens_on_Si": 0.5, "share_of_its_oxygens_on_Hf": 0.5}, "Tl": {"effective_coordination_number": 4.23, "oxygen_bond_angstrom": 2.715, "share_of_its_oxygens_on_Si": 0.45, "share_of_its_oxygens_on_Hf": 0.7}}, "Si_O_Si_bridges": 43, "oxygens_on_one_Si": 11, "O_O_bonds": 0}, "structure_from_the_learned_potentials": {"cell_angstrom": [10.5, 10.5, 30.0], "elements": "O O O O O O O O O O Si O O Si O Si O Si Si Si O O Si O Si Si O O O O O O O O O Si Si Si Si O O O O Si Si Si Si O O O O O O Si O Si Si Si O Si Si O O O Si O O O O O O O O O Hf O O Hf O O O O Hf Hf O Hf Hf O O O O O O O Hf Hf Hf O O O Hf O O O O Hf O O O O O Hf Hf O O O O Hf O O O Hf Hf O O Hf Hf O O O Hf O Hf O O Hf Hf O Hf O Hf O O O O Ge Tl O O Ge Ge Tl O O O Tl O O O Tl O Ge", "tags": "111111010110011001101100110001111110100000001100101011010100010101000000212212122222111121121111122112211112221212222211212122112222211111212211111111111111111111", "positions_angstrom": [[10.246, 4.293, 13.694], [0.39, 6.303, 14.598], [9.53, 9.716, 11.24], [1.321, 0.558, 10.446], [9.823, 5.231, 11.513], [9.137, 4.69, 16.277], [4.453, 9.65, 7.189], [2.631, 3.135, 11.408], [8.537, 1.467, 6.74], [7.618, 8.581, 12.635], [2.984, 4.709, 11.817], [7.376, 3.233, 5.427], [0.946, 4.693, 7.429], [8.096, 1.262, 14.799], [5.832, 0.342, 11.144], [6.876, 3.673, 9.351], [5.668, 2.308, 6.952], [5.661, 0.563, 12.765], [1.428, 2.195, 10.744], [7.638, 4.477, 6.468], [7.504, 4.726, 10.393], [6.991, 2.119, 9.79], [7.037, 1.801, 6.212], [3.736, 7.984, 9.248], [3.567, 2.786, 13.869], [10.419, 10.277, 9.986], [4.227, 7.091, 6.841], [0.634, 2.072, 7.02], [2.06, 8.692, 7.322], [10.134, 7.429, 12.581], [5.432, 7.596, 11.302], [3.829, 5.626, 10.729], [7.02, 0.989, 13.583], [0.173, 2.338, 11.753], [8.383, 7.269, 10.628], [10.15, 5.696, 7.453], [9.667, 6.103, 15.656], [1.544, 3.213, 7.758], [5.978, 0.838, 9.599], [6.539, 0.26, 5.835], [0.088, 8.867, 9.155], [5.784, 6.479, 8.818], [7.687, 3.846, 7.966], [4.573, 2.698, 8.078], [6.045, 8.189, 12.685], [4.694, 6.875, 10.029], [0.469, 8.68, 7.573], [9.09, 5.178, 6.328], [5.265, 9.534, 13.218], [5.279, 3.87, 8.993], [1.732, 5.594, 12.362], [10.352, 9.984, 6.797], [3.834, 4.279, 13.174], [8.988, 8.246, 11.782], [9.738, 0.863, 8.927], [0.139, 5.79, 12.881], [5.798, 6.813, 7.21], [8.815, 5.725, 10.385], [4.536, 1.378, 9.034], [9.944, 0.983, 7.327], [3.575, 8.362, 7.659], [5.807, 7.083, 13.893], [6.461, 5.6, 6.381], [4.441, 1.589, 13.135], [6.073, 9.755, 7.052], [8.364, 10.399, 15.752], [9.519, 5.755, 8.946], [6.605, 8.215, 6.9], [3.15, 3.108, 7.417], [6.627, 10.364, 8.468], [1.504, 2.949, 9.346], [10.481, 7.232, 7.055], [4.647, 1.397, 22.755], [7.966, 5.674, 18.829], [1.145, 8.118, 24.145], [1.142, 9.372, 22.562], [6.106, 0.371, 17.255], [6.393, 5.533, 23.045], [3.172, 2.984, 20.299], [1.147, 6.646, 22.757], [6.393, 4.158, 24.515], [8.141, 9.374, 22.562], [9.894, 5.535, 23.045], [4.646, 2.866, 24.147], [6.362, 8.326, 16.46], [1.294, 4.027, 20.473], [6.363, 1.408, 19.093], [2.855, 2.119, 17.505], [8.144, 6.649, 22.755], [7.54, 2.478, 15.723], [2.938, 5.407, 20.88], [1.148, 4.12, 22.565], [6.476, 0.123, 20.826], [5.457, 3.208, 17.899], [2.939, 6.62, 19.131], [1.07, 9.157, 20.379], [2.518, 1.308, 19.308], [2.896, 1.719, 24.573], [2.894, 4.16, 24.523], [1.285, 10.325, 18.764], [7.945, 4.24, 20.376], [9.89, 1.72, 24.572], [2.896, 6.97, 24.573], [6.454, 5.37, 21.01], [0.747, 2.361, 19.694], [6.221, 7.128, 18.47], [9.852, 5.009, 20.748], [6.394, 9.41, 24.52], [8.145, 1.402, 22.746], [4.644, 6.648, 22.753], [2.748, 0.034, 20.962], [9.892, 0.284, 23.046], [4.759, 4.223, 20.471], [6.393, 6.967, 24.572], [9.894, 6.97, 24.571], [4.65, 9.373, 22.56], [4.642, 4.121, 22.564], [2.894, 0.284, 23.045], [2.951, 8.044, 20.604], [1.955, 2.412, 14.019], [1.143, 1.396, 22.762], [4.582, 9.291, 20.372], [4.646, 8.118, 24.145], [9.894, 10.394, 20.932], [2.895, 9.411, 24.514], [8.144, 2.868, 24.141], [7.428, 3.972, 17.006], [8.006, 8.434, 18.282], [8.144, 4.126, 22.559], [6.399, 1.717, 24.57], [8.143, 8.118, 24.146], [9.893, 4.161, 24.516], [6.397, 0.281, 23.044], [4.858, 5.706, 19.103], [9.732, 7.918, 20.341], [10.029, 6.51, 18.942], [8.209, 9.392, 20.326], [4.389, 8.121, 18.488], [1.144, 2.87, 24.149], [4.491, 0.499, 19.222], [2.895, 5.532, 23.05], [9.889, 9.411, 24.517], [8.002, 3.012, 18.682], [3.224, 5.04, 17.132], [9.612, 1.588, 14.252], [6.757, 6.995, 15.356], [3.003, 6.406, 15.089], [8.092, 0.299, 18.755], [6.35, 8.146, 20.216], [0.251, 2.681, 13.463], [7.482, 9.789, 17.18], [0.746, 9.124, 16.464], [10.032, 6.961, 16.981], [1.236, 7.754, 18.785], [8.403, 6.823, 14.878], [4.068, 10.109, 16.347], [1.183, 5.295, 18.944], [6.283, 2.88, 20.53], [6.355, 5.734, 16.54], [10.214, 1.85, 17.493], [4.24, 2.964, 15.335], [3.887, 3.444, 17.004]]}, "structure_after_r2SCAN": {"cell_angstrom": [10.5, 10.5, 30.0], "elements": "O O O O O O O O O O Si O O Si O Si O Si Si Si O O Si O Si Si O O O O O O O O O Si Si Si Si O O O O Si Si Si Si O O O O O O Si O Si Si Si O Si Si O O O Si O O O O O O O O O Hf O O Hf O O O O Hf Hf O Hf Hf O O O O O O O Hf Hf Hf O O O Hf O O O O Hf O O O O O Hf Hf O O O O Hf O O O Hf Hf O O Hf Hf O O O Hf O Hf O O Hf Hf O Hf O Hf O O O O Ge Tl O O Ge Ge Tl O O O Tl O O O Tl O Ge", "tags": "111111010110011001101100110001111110100000001100101011010100010101000000212212122222111121121111122112211112221212222211212122112222211111212211111111111111111111", "positions_angstrom": [[10.321, 4.32, 13.642], [0.484, 6.357, 14.452], [9.543, 9.754, 11.223], [1.364, 0.539, 10.411], [9.774, 5.239, 11.502], [9.256, 4.778, 16.187], [4.453, 9.65, 7.189], [2.74, 3.091, 11.34], [8.537, 1.467, 6.74], [7.66, 8.605, 12.6], [3.026, 4.693, 11.72], [7.376, 3.233, 5.427], [0.946, 4.693, 7.429], [8.188, 1.297, 14.651], [5.847, 0.3, 11.115], [6.876, 3.673, 9.351], [5.668, 2.308, 6.952], [5.711, 0.576, 12.721], [1.504, 2.167, 10.717], [7.638, 4.477, 6.468], [7.481, 4.745, 10.385], [6.987, 2.121, 9.795], [7.037, 1.801, 6.212], [3.736, 7.984, 9.248], [3.649, 2.827, 13.774], [10.44, 10.286, 9.972], [4.227, 7.091, 6.841], [0.634, 2.072, 7.02], [2.06, 8.692, 7.322], [10.213, 7.462, 12.452], [5.446, 7.66, 11.246], [3.871, 5.634, 10.672], [7.094, 1.033, 13.46], [0.256, 2.365, 11.708], [8.37, 7.298, 10.59], [10.15, 5.696, 7.453], [9.751, 6.167, 15.494], [1.544, 3.213, 7.758], [5.978, 0.838, 9.599], [6.539, 0.26, 5.835], [0.088, 8.867, 9.155], [5.784, 6.479, 8.818], [7.687, 3.846, 7.966], [4.573, 2.698, 8.078], [6.084, 8.225, 12.618], [4.709, 6.895, 10.01], [0.469, 8.68, 7.573], [9.09, 5.178, 6.328], [5.328, 9.558, 13.213], [5.279, 3.87, 8.993], [1.745, 5.56, 12.208], [10.352, 9.984, 6.797], [3.88, 4.319, 13.077], [9.018, 8.271, 11.728], [9.738, 0.863, 8.927], [0.183, 5.808, 12.784], [5.798, 6.813, 7.21], [8.785, 5.746, 10.367], [4.536, 1.378, 9.034], [9.944, 0.983, 7.327], [3.575, 8.362, 7.659], [5.844, 7.072, 13.77], [6.461, 5.6, 6.381], [4.498, 1.606, 13.061], [6.073, 9.755, 7.052], [8.46, 10.422, 15.564], [9.519, 5.755, 8.946], [6.605, 8.215, 6.9], [3.15, 3.108, 7.417], [6.627, 10.364, 8.468], [1.504, 2.949, 9.346], [10.481, 7.232, 7.055], [4.714, 1.561, 22.492], [8.034, 5.795, 18.609], [1.211, 8.282, 23.882], [1.209, 9.536, 22.299], [6.185, 0.435, 17.032], [6.46, 5.698, 22.781], [3.222, 3.135, 20.065], [1.214, 6.81, 22.494], [6.46, 4.323, 24.252], [8.208, 9.538, 22.299], [9.961, 5.699, 22.782], [4.713, 3.03, 23.883], [6.495, 8.371, 16.272], [1.352, 4.189, 20.217], [6.434, 1.528, 18.858], [2.865, 2.311, 17.286], [8.211, 6.813, 22.492], [7.659, 2.527, 15.564], [2.997, 5.562, 20.618], [1.214, 4.285, 22.302], [6.546, 0.275, 20.573], [5.51, 3.33, 17.731], [3.002, 6.755, 18.873], [1.138, 9.307, 20.115], [2.572, 1.466, 19.07], [2.963, 1.883, 24.309], [2.961, 4.324, 24.26], [1.353, 10.477, 18.502], [8.013, 4.374, 20.139], [9.956, 1.884, 24.309], [2.963, 7.134, 24.31], [6.519, 5.512, 20.746], [0.798, 2.513, 19.476], [6.311, 7.228, 18.298], [9.923, 5.178, 20.499], [6.46, 9.574, 24.257], [8.212, 1.566, 22.483], [4.711, 6.813, 22.49], [2.816, 0.186, 20.704], [9.959, 0.448, 22.782], [4.828, 4.339, 20.214], [6.46, 7.132, 24.308], [9.961, 7.134, 24.308], [4.717, 9.537, 22.297], [4.708, 4.286, 22.301], [2.961, 0.448, 22.782], [3.015, 8.194, 20.351], [2.044, 2.452, 13.961], [1.21, 1.561, 22.499], [4.637, 9.433, 20.115], [4.713, 8.282, 23.881], [9.964, 10.556, 20.674], [2.961, 9.575, 24.25], [8.211, 3.032, 23.878], [7.51, 4.05, 16.805], [8.1, 8.531, 18.111], [8.211, 4.29, 22.296], [6.466, 1.881, 24.306], [8.21, 8.283, 23.883], [9.96, 4.326, 24.253], [6.463, 0.446, 22.781], [4.917, 5.839, 18.87], [9.819, 8.069, 20.119], [10.093, 6.663, 18.711], [8.292, 9.536, 20.098], [4.478, 8.256, 18.252], [1.211, 3.034, 23.886], [4.548, 0.644, 18.962], [2.962, 5.696, 22.786], [9.956, 9.575, 24.254], [8.07, 3.112, 18.473], [3.309, 5.2, 16.904], [9.707, 1.59, 14.119], [6.852, 7.017, 15.188], [3.084, 6.498, 14.81], [8.168, 0.413, 18.514], [6.408, 8.293, 20.008], [0.345, 2.722, 13.407], [7.567, 9.86, 16.991], [0.759, 9.286, 16.133], [10.058, 7.13, 16.755], [1.301, 7.899, 18.539], [8.471, 6.776, 14.65], [4.134, 10.139, 16.198], [1.24, 5.437, 18.674], [6.352, 3.014, 20.303], [6.415, 5.772, 16.352], [10.31, 1.982, 17.29], [4.389, 3.044, 15.196], [3.959, 3.591, 16.814]]}, "run_times": ["melt and quench of 2 cells with the learned potential PET-MAD, 64 runs (162 atoms): 2,270 to 5,699 s each on 4 vCPUs (AMD EPYC, Intel Xeon).", "r²SCAN relaxation, 128 runs (162 atoms): 89 to 699 s each on 16 vCPUs (AMD EPYC, Intel Xeon).", "HSE06 single point, 4 runs (162 atoms): 408 to 1,136 s each on 16 vCPUs (AMD EPYC, Intel Xeon)."]}